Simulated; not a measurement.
{"series": "Fluorite oxides with 2 Ti on cation sites, in a cell of 32 formula units, stress-free", "what_changes": "the host", "about": "These values are gathered from the members' own records, and the series may have further members that aren't given here. A pair of members is compared in the methods that have both. The methods disagree on it if two put it in opposite orders, each by more than any stated margin, and it's otherwise too close to tell if one is within that margin. Signs are counted likewise. A percentage is null where the mean size is within the margin. Agreement between methods doesn't show that they're right.", "quantities": [{"quantity": "the monoclinic (P2₁/c) phase's energy over the polar phase's, in meV per formula unit", "methods_and_checks": ["DFT, from structures that the learned potential PET-MAD proposed. Each semilocal functional has its own relaxations, and any other method is a single point on those of r²SCAN+rVV10. The nearest checks against measurements follow, for r²SCAN+rVV10. The tetragonal phase's energy over the monoclinic's at 0 K, against the heats of that change in hot HfO2 and ZrO2: 28% too high on 2 values (mark 30%); the change is 98% off. This missed our marks. Whether the dopants with which one lab found a high remanent polarisation (Y, La, Sr, Ba, Nd, Sm and Er) favour polar over monoclinic HfO2, at 6.25%, more than those with a low one (Al, Ga, In, Mg, Co and Ni): 42 of 42 pairs go the right way. This met our marks. The order within either group wasn't tested. Which way HfO2's phases move with more Y, Sr, Ba, Mg or Ce, against experiment: 5 of 6 go the right way. This met our marks. The wrong one is Mg's."], "members": [{"member": "Hf0.5Zr0.5O2", "r²SCAN+rVV10": -42.2, "r²SCAN": -58.4, "PBEsol": -60.0, "LDA": -48.1, "HSE06": -68.9}, {"member": "HfO2", "r²SCAN+rVV10": -48.3, "r²SCAN": -65.3, "PBEsol": -64.9, "LDA": -54.0, "HSE06": -73.5}, {"member": "ZrO2", "r²SCAN+rVV10": -37.0, "r²SCAN": -52.2, "PBEsol": -55.8, "LDA": -43.2, "HSE06": -64.2}, {"member": "Hf0.75Zr0.25O2", "r²SCAN+rVV10": -45.9, "r²SCAN": -62.6, "PBEsol": -63.0, "LDA": -51.6, "HSE06": -71.9}, {"member": "Hf0.25Zr0.75O2", "r²SCAN": -54.9, "PBEsol": -57.6, "LDA": -45.2, "HSE06": -66.3}]}, {"quantity": "the tetragonal (P4₂/nmc) phase's energy over the polar phase's, in meV per formula unit", "methods_and_checks": ["DFT, from structures that the learned potential PET-MAD proposed. Each semilocal functional has its own relaxations, and any other method is a single point on those of r²SCAN+rVV10. The nearest checks against measurements follow, for r²SCAN+rVV10. The tetragonal phase's energy over the monoclinic's at 0 K, against the heats of that change in hot HfO2 and ZrO2: 28% too high on 2 values (mark 30%); the change is 98% off. This missed our marks. Whether the dopants with which one lab found a high remanent polarisation (Y, La, Sr, Ba, Nd, Sm and Er) favour polar over monoclinic HfO2, at 6.25%, more than those with a low one (Al, Ga, In, Mg, Co and Ni): 42 of 42 pairs go the right way. This met our marks. The order within either group wasn't tested. Which way HfO2's phases move with more Y, Sr, Ba, Mg or Ce, against experiment: 5 of 6 go the right way. This met our marks. The wrong one is Mg's."], "members": [{"member": "Hf0.5Zr0.5O2", "note": "Its own record lists a doubt. Of the Hf and Zr that could have eight bonds in the tetragonal cell, fewer keep them in r²SCAN (50%) than in r²SCAN+rVV10 (90%). So that cell has distorted there, and part of the difference between the functionals is one of structure.", "r²SCAN+rVV10": 41.5, "PBEsol": 40.2, "LDA": 34.5, "HSE06": 37.4}, {"member": "HfO2", "r²SCAN+rVV10": 62.0, "r²SCAN": 59.0, "PBEsol": 57.5, "LDA": 58.7, "HSE06": 51.6}, {"member": "ZrO2", "r²SCAN+rVV10": 17.7, "r²SCAN": 19.3, "PBEsol": 18.9, "LDA": 7.2, "HSE06": 19.8}, {"member": "Hf0.75Zr0.25O2", "r²SCAN+rVV10": 51.5, "r²SCAN": 49.1, "PBEsol": 48.5, "LDA": 47.8, "HSE06": 43.9}, {"member": "Hf0.25Zr0.75O2", "r²SCAN+rVV10": 29.4, "r²SCAN": 30.0, "PBEsol": 29.5, "LDA": 20.6, "HSE06": 28.5}]}, {"quantity": "the polar phase's gap, in eV", "methods_and_checks": ["DFT, from structures that the learned potential PET-MAD proposed. Each semilocal functional has its own relaxations, and any other method is a single point on those of r²SCAN+rVV10. The gap counts a defect's level. The nearest checks against measurements follow. The HSE06 gap, against a film of Hf0.5Zr0.5O2: 6% too high on 1 value (mark 10%). This met our marks."], "members": [{"member": "Hf0.5Zr0.5O2", "r²SCAN+rVV10": 3.4, "r²SCAN": 3.4, "PBEsol": 3.02, "LDA": 3.04, "HSE06": 4.68}, {"member": "HfO2", "r²SCAN+rVV10": 3.38, "r²SCAN": 3.38, "PBEsol": 3.0, "LDA": 3.02, "HSE06": 4.68}, {"member": "ZrO2", "r²SCAN+rVV10": 3.42, "r²SCAN": 3.43, "PBEsol": 3.03, "LDA": 3.05, "HSE06": 4.69}, {"member": "Hf0.75Zr0.25O2", "r²SCAN+rVV10": 3.38, "r²SCAN": 3.37, "PBEsol": 3.0, "LDA": 3.02, "HSE06": 4.66}, {"member": "Hf0.25Zr0.75O2", "r²SCAN+rVV10": 3.41, "r²SCAN": 3.41, "PBEsol": 3.03, "LDA": 3.04, "HSE06": 4.68}], "agreement": {"margin": 0.03, "all methods": {"on_each_member's_sign": {"agree": 5, "disagree": 0}, "on_each_pair's_order": {"agree": 0, "disagree": 0, "too_close_to_tell": 10}}, "r²SCAN against r²SCAN+rVV10": {"on_each_member's_sign": {"agree": 5, "disagree": 0}, "on_each_pair's_order": {"agree": 2, "disagree": 0, "too_close_to_tell": 8}, "mean_difference": 0.0, "mean_absolute_difference_as_percent_of_the_mean_size": 0.1, "mean_absolute_difference_in_changes_between_members_as_percent_of_their_mean_size": null}, "PBEsol against r²SCAN+rVV10": {"on_each_member's_sign": {"agree": 5, "disagree": 0}, "on_each_pair's_order": {"agree": 0, "disagree": 0, "too_close_to_tell": 10}, "mean_difference": -0.382, "mean_absolute_difference_as_percent_of_the_mean_size": 11.2, "mean_absolute_difference_in_changes_between_members_as_percent_of_their_mean_size": null}, "LDA against r²SCAN+rVV10": {"on_each_member's_sign": {"agree": 5, "disagree": 0}, "on_each_pair's_order": {"agree": 0, "disagree": 0, "too_close_to_tell": 10}, "mean_difference": -0.364, "mean_absolute_difference_as_percent_of_the_mean_size": 10.7, "mean_absolute_difference_in_changes_between_members_as_percent_of_their_mean_size": null}, "HSE06 against r²SCAN+rVV10": {"on_each_member's_sign": {"agree": 5, "disagree": 0}, "on_each_pair's_order": {"agree": 0, "disagree": 0, "too_close_to_tell": 10}, "mean_difference": 1.28, "mean_absolute_difference_as_percent_of_the_mean_size": 37.7, "mean_absolute_difference_in_changes_between_members_as_percent_of_their_mean_size": null}}}, {"quantity": "the barrier to uniform reversal by the tetragonal structure, in meV per formula unit", "methods_and_checks": ["DFT, from structures that the learned potential PET-MAD proposed. Each semilocal functional has its own relaxations, and any other method is a single point on those of r²SCAN+rVV10. A barrier is its top over the starting state, so it leaves out the larger climb from any lower structure on the way. Barriers have no measured values. The nearest checks against measurements follow, for r²SCAN+rVV10. The steepest slope of a uniform reversal's energy against its polarisation, on the route where it's least, against the coercive fields along c of (111) HfO2 films with Ce, Y or Zr: 7.7 times as large on 5 values (mark 50%). This missed our marks. Films switch by nuclei and moving walls."], "members": [{"member": "Hf0.5Zr0.5O2", "r²SCAN+rVV10": 56.7, "r²SCAN": 56.6, "PBEsol": 54.8, "LDA": 54.3, "HSE06": 50.6}, {"member": "HfO2", "r²SCAN+rVV10": 77.6, "r²SCAN": 73.4, "PBEsol": 73.0, "LDA": 76.5, "HSE06": 68.0}, {"member": "ZrO2", "r²SCAN+rVV10": 37.7, "r²SCAN": 36.2, "PBEsol": 37.9, "LDA": 38.3, "HSE06": 35.2}, {"member": "Hf0.75Zr0.25O2", "r²SCAN+rVV10": 67.2, "r²SCAN": 63.8, "PBEsol": 64.4, "LDA": 65.7, "HSE06": 59.8}, {"member": "Hf0.25Zr0.75O2", "r²SCAN+rVV10": 45.6, "r²SCAN": 43.6, "PBEsol": 44.9, "LDA": 45.1, "HSE06": 41.8}], "agreement": {"margin": 2.0, "all methods": {"on_each_member's_sign": {"agree": 5, "disagree": 0}, "on_each_pair's_order": {"agree": 10, "disagree": 0}}, "r²SCAN against r²SCAN+rVV10": {"on_each_member's_sign": {"agree": 5, "disagree": 0}, "on_each_pair's_order": {"agree": 10, "disagree": 0}, "mean_difference": -2.24, "mean_absolute_difference_as_percent_of_the_mean_size": 3.9, "mean_absolute_difference_in_changes_between_members_as_percent_of_their_mean_size": 10.0}, "PBEsol against r²SCAN+rVV10": {"on_each_member's_sign": {"agree": 5, "disagree": 0}, "on_each_pair's_order": {"agree": 10, "disagree": 0}, "mean_difference": -1.96, "mean_absolute_difference_as_percent_of_the_mean_size": 3.6, "mean_absolute_difference_in_changes_between_members_as_percent_of_their_mean_size": 11.5}, "LDA against r²SCAN+rVV10": {"on_each_member's_sign": {"agree": 5, "disagree": 0}, "on_each_pair's_order": {"agree": 10, "disagree": 0}, "mean_difference": -0.98, "mean_absolute_difference_as_percent_of_the_mean_size": 2.1, "mean_absolute_difference_in_changes_between_members_as_percent_of_their_mean_size": 6.9}, "HSE06 against r²SCAN+rVV10": {"on_each_member's_sign": {"agree": 5, "disagree": 0}, "on_each_pair's_order": {"agree": 10, "disagree": 0}, "mean_difference": -5.88, "mean_absolute_difference_as_percent_of_the_mean_size": 10.3, "mean_absolute_difference_in_changes_between_members_as_percent_of_their_mean_size": 17.6}}}, {"quantity": "the barrier to uniform reversal across the cation planes, in meV per formula unit", "methods_and_checks": ["DFT, from structures that the learned potential PET-MAD proposed. Each semilocal functional has its own relaxations, and any other method is a single point on those of r²SCAN+rVV10. A barrier is its top over the starting state, so it leaves out the larger climb from any lower structure on the way. Barriers have no measured values. The nearest checks against measurements follow, for r²SCAN+rVV10. The steepest slope of a uniform reversal's energy against its polarisation, on the route where it's least, against the coercive fields along c of (111) HfO2 films with Ce, Y or Zr: 7.7 times as large on 5 values (mark 50%). This missed our marks. Films switch by nuclei and moving walls."], "members": [{"member": "Hf0.5Zr0.5O2", "r²SCAN+rVV10": 135.2, "r²SCAN": 148.5, "PBEsol": 137.8, "LDA": 133.8, "HSE06": 165.8}, {"member": "HfO2", "r²SCAN+rVV10": 152.5, "r²SCAN": 166.0, "PBEsol": 153.3, "LDA": 149.2, "HSE06": 181.4}, {"member": "ZrO2", "r²SCAN+rVV10": 117.3, "r²SCAN": 131.1, "PBEsol": 121.5, "LDA": 117.1, "HSE06": 150.4}, {"member": "Hf0.75Zr0.25O2", "r²SCAN+rVV10": 144.2, "r²SCAN": 157.4, "PBEsol": 145.9, "LDA": 141.9, "HSE06": 173.8}, {"member": "Hf0.25Zr0.75O2", "r²SCAN+rVV10": 125.9, "r²SCAN": 139.4, "PBEsol": 129.4, "LDA": 125.5, "HSE06": 157.8}], "agreement": {"margin": 2.0, "all methods": {"on_each_member's_sign": {"agree": 5, "disagree": 0}, "on_each_pair's_order": {"agree": 10, "disagree": 0}}, "r²SCAN against r²SCAN+rVV10": {"on_each_member's_sign": {"agree": 5, "disagree": 0}, "on_each_pair's_order": {"agree": 10, "disagree": 0}, "mean_difference": 13.5, "mean_absolute_difference_as_percent_of_the_mean_size": 10.0, "mean_absolute_difference_in_changes_between_members_as_percent_of_their_mean_size": 1.6}, "PBEsol against r²SCAN+rVV10": {"on_each_member's_sign": {"agree": 5, "disagree": 0}, "on_each_pair's_order": {"agree": 10, "disagree": 0}, "mean_difference": 2.56, "mean_absolute_difference_as_percent_of_the_mean_size": 1.9, "mean_absolute_difference_in_changes_between_members_as_percent_of_their_mean_size": 9.7}, "LDA against r²SCAN+rVV10": {"on_each_member's_sign": {"agree": 5, "disagree": 0}, "on_each_pair's_order": {"agree": 10, "disagree": 0}, "mean_difference": -1.52, "mean_absolute_difference_as_percent_of_the_mean_size": 1.1, "mean_absolute_difference_in_changes_between_members_as_percent_of_their_mean_size": 9.1}, "HSE06 against r²SCAN+rVV10": {"on_each_member's_sign": {"agree": 5, "disagree": 0}, "on_each_pair's_order": {"agree": 10, "disagree": 0}, "mean_difference": 30.8, "mean_absolute_difference_as_percent_of_the_mean_size": 22.8, "mean_absolute_difference_in_changes_between_members_as_percent_of_their_mean_size": 12.1}}}, {"quantity": "the barrier on the lowest free path found, in meV per formula unit", "methods_and_checks": ["DFT, from structures that the learned potential PET-MAD proposed. Each semilocal functional has its own relaxations, and any other method is a single point on those of r²SCAN+rVV10. A barrier is its top over the starting state, so it leaves out the larger climb from any lower structure on the way. On a free path the rows of atoms needn't reverse in step, so its barrier depends on the cell's size. The main method is r²SCAN+rVV10. The other methods have only the saddle that is highest in the main one. Barriers have no measured values. The nearest checks against measurements follow, for r²SCAN+rVV10. The steepest slope of a uniform reversal's energy against its polarisation, on the route where it's least, against the coercive fields along c of (111) HfO2 films with Ce, Y or Zr: 7.7 times as large on 5 values (mark 50%). This missed our marks. Films switch by nuclei and moving walls."], "members": [{"member": "Hf0.5Zr0.5O2", "r²SCAN+rVV10": 51.5, "r²SCAN": 48.6, "PBEsol": 50.1, "LDA": 50.6}, {"member": "HfO2", "r²SCAN+rVV10": 58.1, "PBEsol": 56.5, "LDA": 55.5}, {"member": "ZrO2", "note": "Its own record lists a doubt. The free path's top lies at 2.16 eV a cell in PET-MAD and 0.92 in r²SCAN+rVV10, where an atom has moved 0.48 Å from the path. So the search is a poor guide here, and it wasn't tested that this saddle still joins the two states.", "r²SCAN+rVV10": 28.7, "r²SCAN": 26.1, "PBEsol": 30.2, "LDA": 30.6, "HSE06": 24.6}, {"member": "Hf0.75Zr0.25O2", "r²SCAN+rVV10": 56.3, "PBEsol": 55.5, "LDA": 54.9}, {"member": "Hf0.25Zr0.75O2", "note": "Its own record lists a doubt. The free path's top lies at 1.77 eV a cell in PET-MAD and 1.15 in r²SCAN+rVV10, where an atom has moved 0.54 Å from the path. So the search is a poor guide here, and it wasn't tested that this saddle still joins the two states.", "r²SCAN": 33.2, "PBEsol": 36.7, "LDA": 37.1, "HSE06": 31.3}]}, {"quantity": "the polarisation that reverses by the tetragonal structure, in μC/cm²", "methods_and_checks": ["DFT, from structures that the learned potential PET-MAD proposed. Each semilocal functional has its own relaxations, and any other method is a single point on those of r²SCAN+rVV10. The nearest checks against measurements follow, for r²SCAN+rVV10. The polarisation by the tetragonal route, against spontaneous ones inferred from Y-doped HfO2 films: 12% off on 3 values (mark 20%). This met our marks. That polarisation, against √3 times the remanent one of (111) HfO2 films with Ce, Y or Zr: 2.1 times as large on 5 values (mark 20%); the changes are 46% off; 2 of 2 go the right way. This missed our marks. A remanent value counts only the part of a film that is polar and switches."], "members": [{"member": "Hf0.5Zr0.5O2", "r²SCAN+rVV10": 53.7, "r²SCAN": 50.7, "PBEsol": 54.4, "LDA": 57.2}, {"member": "HfO2", "r²SCAN+rVV10": 54.2, "r²SCAN": 51.5, "PBEsol": 54.6, "LDA": 57.6}, {"member": "ZrO2", "r²SCAN+rVV10": 52.8, "r²SCAN": 49.4, "PBEsol": 53.9, "LDA": 56.8}, {"member": "Hf0.75Zr0.25O2", "r²SCAN+rVV10": 54.0, "r²SCAN": 51.2, "PBEsol": 54.6, "LDA": 57.4}, {"member": "Hf0.25Zr0.75O2", "r²SCAN+rVV10": 53.2, "r²SCAN": 50.0, "PBEsol": 54.1, "LDA": 57.0}], "agreement": {"margin": 0.3, "all methods": {"on_each_member's_sign": {"agree": 5, "disagree": 0}, "on_each_pair's_order": {"agree": 5, "disagree": 0, "too_close_to_tell": 5}}, "r²SCAN against r²SCAN+rVV10": {"on_each_member's_sign": {"agree": 5, "disagree": 0}, "on_each_pair's_order": {"agree": 8, "disagree": 0, "too_close_to_tell": 2}, "mean_difference": -3.02, "mean_absolute_difference_as_percent_of_the_mean_size": 5.6, "mean_absolute_difference_in_changes_between_members_as_percent_of_their_mean_size": 50.0}, "PBEsol against r²SCAN+rVV10": {"on_each_member's_sign": {"agree": 5, "disagree": 0}, "on_each_pair's_order": {"agree": 5, "disagree": 0, "too_close_to_tell": 5}, "mean_difference": 0.74, "mean_absolute_difference_as_percent_of_the_mean_size": 1.4, "mean_absolute_difference_in_changes_between_members_as_percent_of_their_mean_size": 47.2}, "LDA against r²SCAN+rVV10": {"on_each_member's_sign": {"agree": 5, "disagree": 0}, "on_each_pair's_order": {"agree": 6, "disagree": 0, "too_close_to_tell": 4}, "mean_difference": 3.62, "mean_absolute_difference_as_percent_of_the_mean_size": 6.8, "mean_absolute_difference_in_changes_between_members_as_percent_of_their_mean_size": 44.4}}}, {"quantity": "the polarisation that reverses across the cation planes, in μC/cm²", "methods_and_checks": ["DFT, from structures that the learned potential PET-MAD proposed. Each semilocal functional has its own relaxations, and any other method is a single point on those of r²SCAN+rVV10. The nearest checks against measurements follow, for r²SCAN+rVV10. The polarisation by the tetragonal route, against spontaneous ones inferred from Y-doped HfO2 films: 12% off on 3 values (mark 20%). This met our marks. That polarisation, against √3 times the remanent one of (111) HfO2 films with Ce, Y or Zr: 2.1 times as large on 5 values (mark 20%); the changes are 46% off; 2 of 2 go the right way. This missed our marks. A remanent value counts only the part of a film that is polar and switches."], "members": [{"member": "Hf0.5Zr0.5O2", "r²SCAN": 70.5, "PBEsol": 67.9, "LDA": 67.0}, {"member": "HfO2", "r²SCAN+rVV10": 68.7, "r²SCAN": 70.6, "PBEsol": 68.3, "LDA": 67.5}, {"member": "ZrO2", "r²SCAN+rVV10": 68.3, "r²SCAN": 71.0, "PBEsol": 67.7, "LDA": 66.6}, {"member": "Hf0.75Zr0.25O2", "r²SCAN": 70.5, "PBEsol": 68.0, "LDA": 67.3}, {"member": "Hf0.25Zr0.75O2", "r²SCAN": 70.8, "PBEsol": 67.9, "LDA": 66.9}]}]}